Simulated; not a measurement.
{"formula": "GdCu2O4", "space_group": "C2/c", "property": "electric field gradients and quadrupole couplings", "method": {"name": "r²SCAN", "program": "dft", "known_error": "In our tests on 74 crystals, none a known magnet or with a U, 83 quadrupole couplings lay typically 10% from the measured ones, but small ones can be far off, and in four salts with nearly degenerate d orbitals Fe's Mössbauer splittings were mostly 1.6 to 3 times too large."}, "notes": ["The gradients are for atoms at rest. Vzz is the tensor's principal value of largest size. A coupling is the size of eQVzz/h, for the isotope's tabulated quadrupole moment Q (Stone, IAEA, INDC(NDS)-0833, 2021). A site's number counts its element's sites in the structure's order.", "Spin–orbit coupling is left out, which can move the gradients at and beside Gd. In our tests it moved some heavy elements' by next to nothing, and Bi's in Bi₂Se₃ by over half.", "The gradient at Gd is less sure than the known error says: in our tests on three metals, Gd's was 0.4 to 1.6 times the measured one.", "The gradients are those of the magnetic state, whose order, uneven filling of the orbitals or slight distortion can give a site a gradient or an asymmetry that the structure's symmetry forbids. Where it makes a site's atoms differ, the largest is given. An NQR line leaves out the hyperfine field of that order, which would split it.", "The remaining notes are on the crystal's structure and ground state.", "r²SCAN can choose the wrong magnetic order, or give one to a crystal that really has none."], "caution": "Some of these results are doubtful; see the notes after them.", "values": {"sites": {"Gd": {"Vzz_1e21_V_per_m2": 3.13, "asymmetry": 0.51, "isotope": "155Gd", "quadrupole_coupling_size_MHz": 96.2, "highest_NQR_line_MHz": 50.2}, "Cu1": {"Vzz_1e21_V_per_m2": -4.97, "asymmetry": 0.36, "Vzz_axis": "at 85° to its shortest bond (to O)", "isotope": "63Cu", "quadrupole_coupling_size_MHz": 26.5, "highest_NQR_line_MHz": 13.5}, "Cu2": {"Vzz_1e21_V_per_m2": -9.51, "asymmetry": 0.16, "Vzz_axis": "at 88° to its shortest bond (to O)", "isotope": "63Cu", "quadrupole_coupling_size_MHz": 50.6, "highest_NQR_line_MHz": 25.4}, "O1": {"Vzz_1e21_V_per_m2": 9.47, "asymmetry": 0.69, "isotope": "17O", "quadrupole_coupling_size_MHz": 5.86, "highest_NQR_line_MHz": 1.63}, "O2": {"Vzz_1e21_V_per_m2": 9.23, "asymmetry": 0.82, "isotope": "17O", "quadrupole_coupling_size_MHz": 5.71, "highest_NQR_line_MHz": 1.56}}}, "structure": {"cell": {"a": 7.931, "b": 9.605, "c": 5.661, "beta": 133.77}, "sites": [["Gd", "4e", 0, 0.3754, 0.25], ["Cu", "4a", 0, 0, 0], ["Cu", "4c", 0.25, 0.25, 0], ["O", "8f", 0.1521, 0.1779, 0.1896], ["O", "8f", 0.2145, 0.4245, 0.102]], "relaxed_in": "r²SCAN", "starting_structure": "a calculated one from the Materials Project"}, "ground_state": {"method": "r²SCAN", "program": "dft", "energy_above_hull_meV_per_atom": 0, "magnetic_order": "antiferromagnetic"}, "notes_on_the_results": {"notes": ["By Löwdin's projections, Cu1's d orbitals hold 9.28 electrons, and dxy + dx²−y² − (dxz + dyz)/2 − dz² is −0.54, with z along the axis of Vzz; Cu2's d orbitals hold 9.19 electrons, and dxy + dx²−y² − (dxz + dyz)/2 − dz² is −0.65, with z along the axis of Vzz. These counts move charge from anions to cations, so they compare only between sites with like neighbours, and to about 0.03 electron. A positive imbalance makes Vzz more positive, but uneven p orbitals, which aren't counted, often outweigh it.", "Where the asymmetry is near 1, Vzz's sign and axis say little.", "The remaining notes are on the crystal's structure and ground state.", "Without a U, the gap in r²SCAN of a compound with moments on an open d shell can be several times too narrow."]}, "run_times": {"this_property": ["r²SCAN single point with electric field gradients (14 atoms, 245 k-points, spin-polarised): 52 s on 16 vCPUs (AMD EPYC).", "r²SCAN single point (14 atoms, 245 k-points, spin-polarised): 77 s on 16 vCPUs (AMD EPYC).", "Together these used 34 vCPU-minutes."]}}